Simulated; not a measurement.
{"formula": "PdSO4", "space_group": "C2/c", "property": "point defect", "of": {"defect": "interstitial H"}, "method": {"name": "HSE06 supercell at one k-point, with the atoms held where r²SCAN left them after a search in PBEsol, and corrected for its size", "program": "VASP 6.6.1, with our DFT code for the band gap and the permittivities, and pydefect 0.10.1 for the correction", "known_error": "Hydrogen's levels were 0.09 eV from measured ones on average in eight semiconductors, though in wide gaps it came out deep where a shallow state is also seen."}, "notes": ["Charges from +1 to −1 were calculated, in a supercell of 48 atoms whose images lie 9.6 Å apart. There, at one mean-value k-point, away from Γ, VASP relaxed 14 defect structures with PBEsol, and then, with r²SCAN, the best at each charge that the defect held. A relaxation stops, often at its first step in the second functional, once it is predicted to gain under 4 meV more in the first or 8 meV in the second, and that gain is counted. One that runs out of steps may have up to 50 meV left. The size correction (after Kumagai and Oba) uses a static permittivity of 5.1 to 6.4 by axis.", "Only its likeliest places were calculated, so a lower one may have been missed. Only the nearest neighbours are listed, so longer bonds may be left out.", "The remaining notes are on the crystal's structure and ground state.", "In our tests on compounds of Rh, Ir, Pd, Pt or Au with oxygen or a halogen, the gap in r²SCAN was typically 30 to 50% narrower than HSE06's, which may itself be too wide."], "caution": "Some of these results are doubtful; see the notes after them.", "structure": {"cell": {"a": 7.471, "b": 6.02, "c": 7.691, "beta": 99.67}, "sites": [["Pd", "4c", 0.25, 0.25, 0], ["S", "4e", 0, 0.0779, 0.25], ["O", "8f", 0.0135, 0.2173, 0.0932], ["O", "8f", 0.1682, 0.0577, 0.7856]], "relaxed_in": "r²SCAN", "starting_structure": "a calculated one from the Materials Project"}, "values": {"host_band_gap_eV": 3.15, "stable_charges": [1, 0, -1], "transition_levels": [{"charges": "+1/0", "above_valence_band_eV": 2.17, "below_conduction_band_eV": 0.98}, {"charges": "0/-1", "above_valence_band_eV": 2.76, "below_conduction_band_eV": 0.39}]}, "ground_state": {"method": "r²SCAN", "program": "our DFT code", "energy_above_hull_meV_per_atom": 9, "magnetic_order": "none"}, "notes_on_the_results": {"notes": ["VASP then ran HSE06 on three of the defect's structures and on the perfect cell, with the atoms held. Those are the states that were stable in r²SCAN or might become so, and the hybrid hasn't tested any other charge. The valence-band top is the perfect cell's highest level, moved by r²SCAN's step from its k-point to the true top, and the gap of 3.2 eV is HSE06's by our DFT code.", "As the Fermi level rises through the gap, the defect's charge goes from +1 to 0, then −1. (+1/0) lies 2.17 eV above the valence-band top and 0.98 eV below the conduction-band bottom. (0/−1) lies 2.76 eV above the valence-band top and 0.39 eV below the conduction-band bottom.", "Counting from the valence-band top, the study from r²SCAN's energies, in the same gap, has (+1/0) at 1.96 eV; (0/−1) at 2.68 eV.", "At a charge of +1, it has 1 O at 0.99 Å. At a charge of 0, with one unpaired electron and 72% of the atoms' spin on one Pd, it has 1 Pd at 1.50 Å. At a charge of −1, it has 1 Pd at 1.49 Å.", "In the study in r²SCAN, the last electron at a charge of −1 is bound hardly more deeply, if at all, than one that traps itself in the perfect crystal, which gains 0.50 eV with its self-interaction avoided. So it may belong or pass to the host, and that charge may not be stable. In such a compound of Pd, HSE06's gap may be too wide as well as too narrow, and the levels' depths err with it.", "The remaining notes are on the crystal's structure and ground state.", "The crystal lies 9 meV per atom above another structure of this formula, one from OQMD in space group P4_2/m."]}, "run_times": {"this_property": ["Our DFT code, r²SCAN single point (12 atoms, 63 k-points): 6 s on 4 vCPUs (Intel Xeon Platinum 8488C).", "Our DFT code, HSE06 single point (12 atoms, 108 k-points): 41 s on 16 vCPUs (Intel Xeon).", "Our DFT code, r²SCAN single point with band energies (12 atoms, 108 k-points, bands at 4 k-points): 6 s on 4 vCPUs (AMD EPYC 9R45).", "Our DFT code, r²SCAN DFPT Γ-point phonons, permittivity and Born charges with their ground state (12 atoms, 147 k-points, further k-points of its own for the field's response): 6.8 min on 4 vCPUs (AMD EPYC 7R43).", "pydefect, finite-size charge corrections, 17 runs: 2 to 4 s each on 4 vCPUs (AMD EPYC), summing to 44 s.", "Its runs, timed or not, include those on the perfect crystal, and the semilocal search for the defect's structures."]}}